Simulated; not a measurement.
{"formula": "Co2ScSnO6", "space_group": "R3", "property": "a calculation that gave no result", "of": {"calculation": "a slab", "settings": {"faces": 3, "most_electrons": 3000, "hybrid_electrons": 1650, "states": true, "thickness": 12, "hybrid": true}, "face": "(1 0 -1 4)", "cut": "2 of 2"}, "method": {"name": "a slab, for the crystal as relaxed in r²SCAN+U (U = 2.3 eV on Co)", "program": "dft"}, "notes": ["The remaining notes are on the crystal's structure and ground state.", "In our tests on oxides, the gap in r²SCAN with a U missed measured ones by 0.5 eV on average, and was about as often too wide as too narrow.", "r²SCAN+U can choose the wrong magnetic order, or give one to a crystal that really has none."], "caution": "Some of these results are doubtful; see the notes after them.", "structure": {"cell": {"a": 5.152, "c": 13.982}, "sites": [["Co", "3a", 0, 0, 0], ["Co", "3a", 0, 0, 0.4823], ["Sc", "3a", 0, 0, 0.2022], ["Sn", "3a", 0, 0, 0.691], ["O", "9b", -0.0005, 0.2922, 0.0882], ["O", "9b", 0.0069, 0.6392, 0.262]], "relaxed_in": "r²SCAN+U (U = 2.3 eV on Co)", "starting_structure": "a calculated one from the Alexandria database"}, "ground_state": {"method": "r²SCAN+U", "program": "dft", "energy_above_hull_meV_per_atom": 65, "magnetic_order": "ferromagnetic"}, "notes_on_the_results": {"notes": ["Those differ slightly, which adds to the error of any difference between the runs, and can by itself fail a check.", "The slab of (1 0 -1 4) gave no values. A run needed more time or memory than it was given."]}, "run_times": {"this_calculation": ["The learned potential PET-OMat, first guess at the structure, which DFT may not use (10 atoms): 6 s on 4 vCPUs (Intel Xeon).", "The learned potential PET-OMat, screening and relaxations of candidate slabs, 5 runs (at most 96 atoms): from 94 s (1 face) to 6.3 min (14 faces) on 16 vCPUs, summing to 14 min.", "r²SCAN+U single point, 14 runs (spin-polarised): from 11 s (20 atoms, 54 k-points) to 33 min (50 atoms, 110 k-points, cell with vacuum) on 16 vCPUs, summing to 87 min.", "r²SCAN+U single point, 5 runs (10 atoms, spin-polarised): from 23 s (96 k-points) to 53 s (112 k-points) on 4 vCPUs (Intel Xeon), summing to 3.0 min.", "r²SCAN+U single point, 2 runs (spin-polarised, cell with vacuum): 7.4 min (60 atoms, 12 k-points) and 34 min (50 atoms, 16 k-points) on 16 vCPUs.", "r²SCAN+U single point (120 atoms, 6 k-points, spin-polarised, cell with vacuum): 6.1 h on 32 vCPUs (Intel Xeon).", "r²SCAN+U single point, with its SCF unconverged, 2 runs (50 atoms, 110 k-points, spin-polarised, cell with vacuum): 87 min to 2.9 h each on 32 vCPUs (Intel Xeon).", "r²SCAN+U single point, with its SCF unconverged (120 atoms, 6 k-points, spin-polarised, cell with vacuum): 45 min on 16 vCPUs (AMD EPYC).", "r²SCAN+U single point, out of memory (50 atoms, 110 k-points, spin-polarised, cell with vacuum): 10 s on 32 vCPUs (Intel Xeon).", "r²SCAN+U single point, unfinished (120 atoms, 48 k-points, spin-polarised, cell with vacuum): 54 min on 32 vCPUs (Intel Xeon).", "r²SCAN+U relaxation in a fixed cell, 3 runs (spin-polarised): from 10 s (10 atoms, 120 k-points, 5 steps) to 3.5 min (40 atoms, 9 k-points, cell with vacuum, 12 steps) on 16 vCPUs (AMD EPYC), summing to 5.5 min.", "r²SCAN+U single point with band energies (60 atoms, 12 k-points, bands at 29 k-points, spin-polarised, cell with vacuum): 4.9 min on 16 vCPUs (Intel Xeon).", "r²SCAN+U single point with band energies (10 atoms, 4×4×4 k-mesh, bands at 1 k-point, spin-polarised): 16 s on 4 vCPUs (Intel Xeon).", "HSE06 single point with band energies (10 atoms, 4×4×4 k-mesh, bands at 1 k-point, spin-polarised): 31 s on 16 vCPUs (AMD EPYC).", "HSE06 single point, with its SCF unconverged, 2 runs (40 atoms, 6 k-points, spin-polarised, cell with vacuum): 2.5 to 7.4 min each on 16 vCPUs (AMD EPYC).", "Together these used 422 vCPU-hours."]}}